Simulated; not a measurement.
{"formula": "HfO2", "space_group": "P2_1/c", "property": "surface energy and band edges", "of": {"face": "(1 0 -1)", "termination": "O, with Hf at 0.62 Å beneath it as cut"}, "method": {"name": "r²SCAN on a slab, with HSE06 for the band edges that are marked so", "program": "dft", "known_error": "In our tests on ten faces, ionisation energies were on average 0.4 eV off in HSE06 and 0.8 in r²SCAN, and up to 1.1 and 1.7 too low (MgO), and seven faces' affinities 0.3 and 0.4 eV off on average, and up to 0.9 and 1.2; the surface energy is untested."}, "notes": ["The band edges are the crystal's own, and leave out the face's states in the gap.", "The cut parts a slightly buckled plane of atoms, and a face that ends in the whole plane can have very different values.", "The cut breaks 17.2 Hf–O (2.04 to 2.24 Å) bonds per nm², for the two new faces together.", "The slab is bare and stoichiometric. A learned potential (PET-OMat) chose its cut and starting positions, from which r²SCAN relaxed it, with its middle held. A reconstruction may have been missed.", "The values leave out spin–orbit coupling.", "The remaining notes are on the crystal's structure and ground state.", "The gap in r²SCAN is typically 20 to 30% too narrow, by our tests."], "caution": "Some of these results are doubtful; see the notes after them.", "structure": {"cell": {"a": 5.114, "b": 5.181, "c": 5.296, "beta": 99.49}, "sites": [["Hf", "4e", 0.2238, 0.0419, 0.2919], ["O", "4e", 0.0521, 0.7424, 0.5214], ["O", "4e", 0.4302, 0.1665, 0.6558]], "relaxed_in": "r²SCAN", "starting_structure": "a measured one from the Crystallography Open Database", "slab": {"atoms": 60, "thickness_A": 19.9, "surface_cell": {"a": 5.18, "b": 6.73, "gamma": 90.0}}}, "values": {"surface_energy_J_per_m2": 1.62, "ionisation_energy_eV": 6.85, "electron_affinity_eV": 2.26, "ionisation_energy_hse06_eV": 7.54, "electron_affinity_hse06_eV": 1.86, "gap_at_face_eV": 4.45, "filled_surface_states_above_valence_top_eV": 0.14, "tensile_surface_stress_averaged_over_directions_N_per_m": 1.8, "outer_atoms_move_out_from_slab_middle_A": {"O": 0.11}}, "measured": ["Measured on HfO2 (phase not stated): electron affinity 2.5 eV.", "Measured on HfO2 (phase not stated): electron affinity 2.7 eV."], "ground_state": {"method": "r²SCAN", "program": "dft", "energy_above_hull_meV_per_atom": 0, "magnetic_order": "none"}, "notes_on_the_results": {"notes": ["The surface stress isn't converged with thickness: a thinner slab gives 1.4 N/m."]}, "run_times": {"this_property": ["The learned potential PET-OMat, first guess at the structure, which DFT may not use (12 atoms): 10 s on 4 vCPUs (AMD EPYC).", "The learned potential PET-OMat, screening and relaxations of candidate slabs, 3 runs (at most 128 atoms): from 35 s (1 face) to 3.2 min (14 faces) on 16 vCPUs (AMD EPYC), summing to 4.8 min.", "r²SCAN relaxation in a fixed cell, 6 runs (cell with vacuum): from 2.0 min (48 atoms, 9 k-points, 5 steps) to 13 min (60 atoms, 12 k-points, 8 steps) on 16 vCPUs, summing to 30 min.", "r²SCAN single point, 4 runs (cell with vacuum): from 36 s (48 atoms, 9 k-points) to 90 s (72 atoms, 9 k-points) on 16 vCPUs, summing to 3.4 min.", "r²SCAN single point, 8 runs: from 10 s (12 atoms, 84 k-points) to 76 s (36 atoms, 12 k-points, cell with vacuum) on 4 vCPUs, summing to 4.3 min.", "r²SCAN single point with band energies, 3 runs (cell with vacuum): from 38 s (36 atoms, 16 k-points, bands at 38 k-points) to 7.0 min (60 atoms, 12 k-points, bands at 22 k-points) on 16 vCPUs, summing to 9.4 min.", "r²SCAN single point with band energies, 2 runs (12 atoms, bands at 1 k-point): 7 s (40 k-points) and 8 s (54 k-points) on 4 vCPUs (Intel Xeon).", "HSE06 single point with band energies (12 atoms, 40 k-points, bands at 3 k-points): 51 s on 16 vCPUs (AMD EPYC).", "HSE06 single point, 3 runs (cell with vacuum): from 1.8 min (24 atoms, 9 k-points) to 18 min (48 atoms, 4 k-points) on 16 vCPUs (AMD EPYC), summing to 24 min.", "Together these used 20 vCPU-hours.", "These runs were for 3 cuts of its faces together."]}}